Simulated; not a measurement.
{"formula": "RbCdPdBr6", "space_group": "C2", "property": "refractive index and optical absorption", "method": {"name": "r²SCAN+rVV10 by independent particles, moved to HSE06's gap, without excitons, local fields, phonons or spin–orbit coupling", "program": "dft", "known_error": "We have no test on magnets, and in our tests on 54 other crystals with direct gaps over 1.2 eV, it missed the refractive index measured below the gap by 3% on average."}, "notes": ["The onsets share the error of HSE06's gap. In our one test on a magnet of a 4d or 5d metal HSE06's gap was about 2 eV wider than the measured one, and in 44 magnetic insulators of 3d metals it missed by 0.7 eV on average.", "The remaining notes are on the crystal's structure and ground state.", "Without a U, the gap in r²SCAN+rVV10 of a compound with moments on an open d shell can be several times too narrow.", "r²SCAN+rVV10 can choose the wrong magnetic order, or give one to a crystal that really has none."], "caution": "Some of these results are doubtful; see the notes after them.", "structure": {"cell": {"a": 7.084, "b": 11.484, "c": 7.527, "beta": 93.11}, "sites": [["Rb", "2a", 0, 0, 0], ["Cd", "2b", 0, 0.6743, 0.5], ["Pd", "2b", 0, 0.3261, 0.5], ["Br", "4c", 0.1407, 0.4815, 0.6931], ["Br", "4c", 0.1711, 0.1781, 0.6902], ["Br", "4c", 0.2066, 0.8131, 0.7224]], "relaxed_in": "r²SCAN+rVV10", "starting_structure": "a calculated one from the Alexandria database"}, "values": {"refractive_index_at_long_wavelengths": 2.06, "electronic_permittivity": 4.22, "refractive_index_at_589_nm": 2.24, "refractive_index_at_589_nm_by_polarisation": {"at 24° from c": 2.18, "at 27° from a": 2.22, "nearly perpendicular to the ac plane": 2.31}, "birefringence_at_long_wavelengths": 0.111, "birefringence_at_589_nm": 0.131, "abbe_number": null, "onset_of_direct_absorption_at_1_per_μm_eV": 1.67, "onset_above_band_gap_eV": 0.05, "onset_of_direct_absorption_at_10_per_μm_eV": 2.55, "direct_absorption_at_589_nm_per_μm": 0.027, "efficiency_of_an_ideal_solar_cell_0.5_μm_thick_by_direct_absorption_percent": 17.2}, "ground_state": {"method": "r²SCAN+rVV10", "program": "dft", "energy_above_hull_meV_per_atom": 88, "magnetic_order": "antiferromagnetic", "kind_of_order_is_decided_in_this_method": false}, "notes_on_the_results": {"notes": ["Every transition is moved up by 0.88 eV, which makes the least direct gap 1.67 eV, as in HSE06. The band gap in HSE06 is 1.62 eV, and without phonons nothing is absorbed between the two.", "The transition across r²SCAN+rVV10's least direct gap is forbidden or nearly so: its Kane energy 2|p|²/m is under 0.01 eV. No transition at that point up to 3.0 eV higher has a mean Kane energy of 1 eV.", "The polarisations' onsets lie close together: their spread, from where one reaches 1 per μm to where all do, is 0.02 eV.", "Up to 9 eV, the mean ε₂, smoothed by 0.1 eV, has 5 peaks, of which the lowest in energy and the most prominent are 3.3 at 3.1 eV, 3.0 at 3.5 eV, 3.9 at 4.6 eV and 3.3 at 6.9 eV.", "Light of 589 nm lies above the direct gap, so the index there is the real part of a complex one, which we haven't tested and which can change fast with the wavelength. The mean index rises by 0.6955 from 656 to 486 nm, for an Abbe number of 1.8, which doesn't count, since the crystal absorbs at or near those wavelengths.", "Sunlight (AM1.5G) offers 24.7 mA/cm² above the band gap of 1.62 eV, of which a film 500 nm thick on a mirror, with no reflection at its front, absorbs 14.2. With only the radiative loss of a perfect absorber with that gap, a film's efficiency would be 17.2%. That is as uncertain as the absorption near the edge.", "The shift exceeds the gap that it corrects, so the strength of the absorption near the edge is uncertain. Where that absorption is strong, the index is uncertain too, even at long wavelengths. In a magnet one shift for all transitions is crude, and those within an ion's own shell, which colour many such crystals, are missing.", "The remaining notes are on the crystal's structure and ground state.", "The magnetic order is undecided, since the lowest states are too close to rank with confidence.", "The gap depends on the order: in r²SCAN+rVV10 and on the same k-points, another state, with a net moment of 1.0 μB per formula unit, has a gap that is 0.07 eV narrower."]}, "run_times": {"this_property": ["HSE06 single point with band energies (18 atoms, 12 k-points, bands at 7 k-points, spin-polarised): 99 s on 32 vCPUs (Intel Xeon).", "r²SCAN+rVV10 single point with independent-particle optics (18 atoms, 90 k-points, 204 bands, k·p interpolation between the k-points, spin-polarised): 5.6 min on 16 vCPUs (Intel Xeon).", "r²SCAN+rVV10 single point with independent-particle optics (18 atoms, 90 k-points, 1 k-point for the optics, 40 empty bands, spin-polarised): 6.8 min on 16 vCPUs (Intel Xeon).", "Together these used 4.2 vCPU-hours."]}}